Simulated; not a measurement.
{"formula": "Ta2Cr3Mn", "space_group": "R-3m", "property": "relaxed structure and formation energy", "method": {"name": "r²SCAN", "program": "dft", "known_error": "On magnetic metals in our tests, it missed measured formation enthalpies by 0.08 eV per atom and volumes by 2% on average. Its competing phases and elements may have used any of our builds. Put on one zero, their energies agreed within 0.13 meV per atom in nine of ten, but about one magnetic run in fifty ended in another state."}, "notes": ["A learned potential took the relaxation's first steps, and DFT finished it. No distortion of lower symmetry was looked for, except any that an order of spins or orbitals brings, so the crystal may be unstable against one.", "The values with spin–orbit coupling rest on a further run, with no atom moved and the spins started along c. All the others leave it out.", "The hull is built from a list of measured and predicted phases of these elements, in the same method. Most of those were relaxed by a learned potential and then loosely by DFT, which in a few left the potential's cell as it was.", "In our tests the cohesive energies of 22 transition metals missed by 0.4 eV per atom on average, and a compound carries its elements' errors in proportion.", "The states at the Fermi level are averaged over about 0.1 eV.", "The formation energy is relative to bcc Ta, antiferromagnetic bcc Cr and antiferromagnetic δ-Mn (lower in r²SCAN than its usual form).", "Our list of phases has no other structure of this formula, so none was compared.", "r²SCAN puts the magnetic metals Cr, Fe and Co too low in energy beside many of their compounds, so one that has been made can seem unstable, most of all where that element is among its competing phases. In our tests, the formation energies of CoSb, Co₂P, Zr₂Co, HfCo₂, FeGe, FeSi and Cr₃Si lay about 0.1 to 0.2 eV per atom above measured ones, but those of Pt's alloys with Cr or Fe (CrPt₃, FePt, FePt₃ and Fe₃Pt) lay about as far below.", "r²SCAN can give a metal moments that are too large, or that the real one lacks, and can choose the wrong order."], "structure": {"cell": {"a": 4.815, "c": 12.255}, "sites": [["Ta", "6c", 0, 0, 0.3758], ["Cr", "9d", 0.5, 0, 0.5], ["Mn", "3a", 0, 0, 0]], "relaxed_in": "r²SCAN", "before_relaxation": {"source": "a calculated one from the Alexandria database", "space_group": "R-3m", "cell": {"a": 4.859, "c": 12.064}, "sites": [["Ta", "6c", 0, 0, 0.3742], ["Cr", "9d", 0.5, 0, 0.5], ["Mn", "3a", 0, 0, 0]]}}, "values": {"formation_energy_eV_per_atom": 0.045, "energy_above_hull_meV_per_atom": 90, "cohesive_energy_eV_per_atom": 4.89, "band_gap_eV": 0.0, "states_at_fermi_level_per_eV_per_atom": 0.81, "unenhanced_sommerfeld_coefficient_mJ_per_K2_per_mol_of_atoms": 1.91, "density_g_per_cm3": 11.6, "volume_Å3_per_atom": 13.67, "magnetic_order": "antiferromagnetic", "kind_of_order_is_decided_in_this_method": true, "net_moment_μB_per_formula_unit": 0.0, "formation_energy_with_spin_orbit_eV_per_atom": 0.04, "band_gap_with_spin_orbit_eV": 0.0, "states_at_fermi_level_with_spin_orbit_per_eV_per_atom": 0.83, "dimensions_of_bonding": 3, "is_polar": false, "nearest_neighbours_Å": {"Cr–Cr": 2.41, "Cr–Mn": 2.47, "Ta–Mn": 2.83}, "neighbours": {"Ta": "3 Mn at 2.83 Å, 9 Cr (6 at 2.85 and 3 at 2.92 Å) and 4 Ta (3 at 2.97 and 1 at 3.05 Å)", "Cr": "4 Cr at 2.41 Å, 2 Mn at 2.47 Å and 6 Ta (4 at 2.85 and 2 at 2.92 Å) [icosahedron]", "Mn": "6 Cr at 2.47 Å and 6 Ta at 2.83 Å [icosahedron]"}, "lowest_mixture_of_other_formulas": [{"formula": "Cr", "share_of_atoms": 0.5}, {"formula": "TaMn", "space_group": "Pm-3m", "share_of_atoms": 0.333, "formation_energy_eV_per_atom": -0.131, "structure_is_by_analogy": true}, {"formula": "Ta", "space_group": "P-42_1m", "share_of_atoms": 0.167, "formation_energy_eV_per_atom": -0.01, "lies_below_the_elements_reference": true, "structure_is_from": "the Materials Project"}], "energy_above_that_mixture_meV_per_atom": 90}, "notes_on_the_results": {"notes": ["The relaxed crystal is itself among the listed phases, one built by analogy with a form of Ta₂V₃Mn."]}, "run_times": {"relaxation_and_ground_state": ["The learned potential PET-OMat, first guess at the structure, which DFT may not use (6 atoms): 10 s on 4 vCPUs (AMD EPYC).", "r²SCAN single point, 12 runs: from 7 s (6 atoms, 5×5×5 k-mesh, spin-polarised) to 37 s (12 atoms, 256 k-points, spin-polarised, light settings) on 4 vCPUs (AMD EPYC), summing to 3.8 min.", "r²SCAN single point, 9 runs (spin-polarised): from 13 s (6 atoms, 10×10×10 k-mesh) to 27 s (12 atoms, 256 k-points, light settings) on 16 vCPUs (AMD EPYC), summing to 3.0 min.", "r²SCAN relaxation, 5 runs (spin-polarised): from 14 s (6 atoms, 8×8×8 k-mesh, 6 steps) to 42 s (12 atoms, 240 k-points, 5 steps) on 16 vCPUs, summing to 2.1 min.", "r²SCAN single point with band energies (12 atoms, 500 k-points, bands at 392 k-points, spin-polarised): 44 s on 16 vCPUs (AMD EPYC).", "r²SCAN single point with density of states (12 atoms, 108 k-points, 864-point k-mesh for the density of states, spin-polarised): 17 s on 16 vCPUs (AMD EPYC).", "r²SCAN+SOC single point with density of states (12 atoms, 108 k-points, 864-point k-mesh for the density of states): 80 s on 16 vCPUs (AMD EPYC).", "Together these used 2.3 vCPU-hours."]}}